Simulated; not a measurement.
{"material": "Au(001) on LaB₆(111) (calcium hexaboride structure)", "family": "metal films on borides", "design": {"metal": "Au(001)", "substrate": "LaB6(111)"}, "interface": "Au(001) on LaB₆(111) (calcium hexaboride structure)", "metal_structure": "fcc", "model": "A clean film on a clean face, at 0 K. It is strained to a common cell with at least six of its atoms to a layer, and never to a smaller one or a multiple of that, even where the two lattices match, so it usually meets the face at many different sites. The work of adhesion is the work to part them, or twice the metal's surface energy if that is less. The contact angle follows from it by the Young–Dupré equation.", "method": "r²SCAN+rVV10 with PAW at 450 eV, in the DFT code. The learned potential PET-MAD searched for the face's reconstruction and the film's placing, and DFT relaxed the lowest that it found, with the ceramic's lower half held and the film's outer layers rigid. There is no dipole correction. Each material's crystal and surface energy, and an insulator's band edges, were calculated once beforehand, and aren't among this design's timed runs.", "check_against_measurements": {"summary": "The work of adhesion was compared with published wetting, mostly read at second hand (Samsonov 1973, Passerone 2006 and 2007, and others). Nearly all is of liquid drops, whose works were divided by 0.78, the median ratio of the liquids' measured tensions to the calculated surface energies. On 18 pairs, changes were 1.21 J/m² off, against 1.36 for predicting none. All 18 were calculated to wet fully, though 13 were measured at over 90°, perhaps on oxidised faces. Each value is then twice the metal's surface energy, whatever the substrate. With one disputed pair, Cu on TiB₂, the method is no better than predicting no change. The height is unchecked. Those pairs are all on TiB₂, ZrB₂ and HfB₂, so the other borides are unchecked, as are films of Sb, Bi and compounds.", "properties": {"work of adhesion": {"bar": "missed, with an error in a change of 1.21 J/m² where at most 0.45 was allowed, and 55% of signs right where 80% were needed", "least_change_taken_as_resolved": "1.3 J/m²"}}}, "known_limit": "The work to part is the strained film's, while the metal's surface energy is the unstrained one. The contact angle, the cap on the work of adhesion and any interface energy therefore mix the two, and may be biased where the strain changes the film's area by over 5%, as it does in this cell. The size of that bias wasn't calculated.", "work_of_adhesion_J_per_m2": 1.88, "work_to_part_J_per_m2": 1.88, "work_to_part_before_sides_relax_J_per_m2": 2.24, "work_to_part_by_PET_MAD_J_per_m2": 1.31, "given_back_as_sides_relax_J_per_m2": {"film": 0.05, "ceramic": 0.31}, "contact_angle_degrees": 69, "metal_surface_energy_J_per_m2": 1.39, "ceramic_surface_energy_mean_of_both_faces_J_per_m2": 1.83, "first_layer_above_highest_ceramic_atom_angstrom": 1.81, "first_layer_to_nearest_ceramic_atom": {"Au–B": {"least_angstrom": 2.21, "mean_angstrom": 2.32, "film_atoms": 10, "film_atoms_near_the_least": 10, "near_means_within_angstrom": 0.35}, "Au–La": {"least_angstrom": 3.04, "mean_angstrom": 3.24, "film_atoms": 10, "film_atoms_near_the_least": 8, "near_means_within_angstrom": 0.35}}, "in_the_top_angstrom_of_a_cell_of_the_bare_face": "6 B and 1 La", "area_angstrom2": 89.4, "film_principal_strains": [0.051, 0.0113], "angle_as_laid_between_film_shortest_in_plane_bond_and_face_shortest_repeat_degrees": 0.0, "k_mesh": [5, 2, 1], "crystals": ["LaB₆ is indexed in Pm-3m, with a = 4.147 Å, as DFT relaxed it. It started from the Crystallography Open Database's entry 2104747, which PET-MAD relaxed first."], "structure_relaxed_by_PET_MAD": {"cell_angstrom": [[5.864, 0.0, 0.0], [2.932, 15.236, 0.0], [0.0, 0.0, 27.142]], "elements": ["B", "B", "B", "B", "B", "B", "B", "B", "B", "La", "La", "La", "B", "B", "B", "B", "B", "B", "B", "B", "B", "B", "B", "B", "B", "B", "B", "B", "B", "B", "La", "La", "La", "B", "B", "B", "B", "B", "B", "B", "B", "B", "B", "B", "B", "B", "B", "B", "B", "B", "B", "La", "La", "La", "B", "B", "B", "B", "B", "B", "B", "B", "B", "B", "B", "B", "B", "B", "B", "B", "B", "B", "La", "La", "La", "B", "B", "B", "B", "B", "B", "B", "B", "B", "Au", "Au", "Au", "Au", "Au", "Au", "Au", "Au", "Au", "Au", "Au", "Au", "Au", "Au", "Au", "Au", "Au", "Au", "Au", "Au", "Au", "Au", "Au", "Au", "Au", "Au", "Au", "Au", "Au", "Au", "Au", "Au", "Au", "Au", "Au", "Au", "Au", "Au", "Au", "Au"], "positions_angstrom": [[3.741, 4.613, 5.5], [6.673, 9.692, 5.5], [3.741, 14.77, 5.5], [5.865, 0.933, 5.501], [2.933, 6.012, 5.501], [5.865, 11.091, 5.501], [2.125, 4.612, 5.502], [5.057, 9.691, 5.502], [7.989, 14.77, 5.502], [2.932, 1.693, 5.956], [5.864, 6.772, 5.956], [2.932, 11.85, 5.956], [4.993, 3.889, 6.272], [2.061, 8.968, 6.272], [4.993, 14.047, 6.272], [5.864, 2.379, 6.272], [2.932, 7.458, 6.272], [5.864, 12.537, 6.272], [0.872, 3.889, 6.273], [3.804, 8.968, 6.273], [6.736, 14.047, 6.273], [0.881, 2.876, 7.732], [3.814, 7.955, 7.732], [6.746, 13.034, 7.732], [5.864, 4.404, 7.731], [2.932, 9.483, 7.731], [5.864, 14.561, 7.731], [4.982, 2.877, 7.731], [2.05, 7.955, 7.731], [4.982, 13.034, 7.731], [2.934, 15.234, 8.316], [2.934, 5.076, 8.316], [5.866, 10.155, 8.316], [2.052, 2.201, 8.723], [4.984, 7.28, 8.723], [7.917, 12.358, 8.723], [2.932, 0.677, 8.723], [5.864, 5.756, 8.723], [2.932, 10.834, 8.723], [3.812, 2.201, 8.723], [6.744, 7.28, 8.723], [3.812, 12.358, 8.723], [3.811, 1.187, 10.173], [6.742, 6.263, 10.18], [3.808, 11.351, 10.156], [2.932, 2.706, 10.181], [5.863, 7.788, 10.159], [2.932, 12.874, 10.157], [2.054, 1.186, 10.173], [4.987, 6.261, 10.18], [7.921, 11.35, 10.156], [5.871, 3.38, 10.828], [2.939, 8.447, 10.724], [5.871, 13.532, 10.767], [4.99, 0.508, 11.175], [2.054, 5.582, 11.205], [4.992, 10.681, 11.125], [2.931, 4.057, 11.198], [5.863, 9.157, 11.119], [2.932, 14.226, 11.147], [0.876, 0.506, 11.175], [3.81, 5.581, 11.205], [6.736, 10.68, 11.126], [3.813, 4.557, 12.661], [6.738, 9.66, 12.558], [3.808, 14.69, 12.616], [5.866, 1.005, 12.644], [2.932, 6.075, 12.68], [5.864, 11.16, 12.599], [2.05, 4.557, 12.66], [4.988, 9.661, 12.558], [7.92, 14.69, 12.614], [2.934, 1.48, 13.029], [5.866, 6.782, 13.036], [2.931, 11.839, 12.992], [4.988, 3.902, 13.678], [2.098, 9.002, 13.442], [5.018, 13.986, 13.549], [5.862, 2.376, 13.682], [2.931, 7.52, 13.556], [5.866, 12.472, 13.635], [0.874, 3.904, 13.681], [3.763, 9.004, 13.445], [6.71, 13.987, 13.549], [7.267, 11.781, 15.61], [10.316, 11.778, 15.614], [10.25, 14.755, 15.556], [10.257, 17.682, 15.486], [10.24, 20.541, 15.557], [10.266, 23.469, 15.456], [7.337, 14.752, 15.56], [7.34, 17.678, 15.488], [13.219, 20.541, 15.555], [13.196, 23.468, 15.453], [5.864, 9.947, 17.395], [8.794, 10.083, 17.455], [8.794, 13.136, 17.62], [8.793, 16.152, 17.59], [8.796, 19.177, 17.673], [8.793, 22.254, 17.584], [11.726, 13.143, 17.702], [11.724, 16.243, 17.56], [11.729, 19.159, 17.586], [11.727, 22.166, 17.595], [7.327, 11.588, 19.592], [10.26, 11.588, 19.592], [10.26, 14.635, 19.592], [10.26, 17.682, 19.592], [10.26, 20.73, 19.592], [10.26, 23.777, 19.592], [7.327, 14.635, 19.592], [7.327, 17.682, 19.592], [13.192, 20.73, 19.592], [13.192, 23.777, 19.592], [5.861, 10.064, 21.642], [8.793, 10.064, 21.642], [8.793, 13.112, 21.642], [8.793, 16.159, 21.642], [8.793, 19.206, 21.642], [8.793, 22.253, 21.642], [11.726, 13.112, 21.642], [11.726, 16.159, 21.642], [11.726, 19.206, 21.642], [11.726, 22.253, 21.642]]}, "structure_relaxed_by_DFT": {"cell_angstrom": [[5.864, 0.0, 0.0], [2.932, 15.236, 0.0], [0.0, 0.0, 27.142]], "elements": ["B", "B", "B", "B", "B", "B", "B", "B", "B", "La", "La", "La", "B", "B", "B", "B", "B", "B", "B", "B", "B", "B", "B", "B", "B", "B", "B", "B", "B", "B", "La", "La", "La", "B", "B", "B", "B", "B", "B", "B", "B", "B", "B", "B", "B", "B", "B", "B", "B", "B", "B", "La", "La", "La", "B", "B", "B", "B", "B", "B", "B", "B", "B", "B", "B", "B", "B", "B", "B", "B", "B", "B", "La", "La", "La", "B", "B", "B", "B", "B", "B", "B", "B", "B", "Au", "Au", "Au", "Au", "Au", "Au", "Au", "Au", "Au", "Au", "Au", "Au", "Au", "Au", "Au", "Au", "Au", "Au", "Au", "Au", "Au", "Au", "Au", "Au", "Au", "Au", "Au", "Au", "Au", "Au", "Au", "Au", "Au", "Au", "Au", "Au", "Au", "Au", "Au", "Au"], "positions_angstrom": [[3.741, 4.613, 5.5], [6.673, 9.692, 5.5], [3.741, 14.77, 5.5], [5.865, 0.933, 5.501], [2.933, 6.012, 5.501], [5.865, 11.091, 5.501], [2.125, 4.612, 5.502], [5.057, 9.691, 5.502], [7.989, 14.77, 5.502], [2.932, 1.693, 5.956], [5.864, 6.772, 5.956], [2.932, 11.85, 5.956], [4.993, 3.889, 6.272], [2.061, 8.968, 6.272], [4.993, 14.047, 6.272], [5.864, 2.379, 6.272], [2.932, 7.458, 6.272], [5.864, 12.537, 6.272], [0.872, 3.889, 6.273], [3.804, 8.968, 6.273], [6.736, 14.047, 6.273], [0.881, 2.876, 7.732], [3.814, 7.955, 7.732], [6.746, 13.034, 7.732], [5.864, 4.404, 7.731], [2.932, 9.483, 7.731], [5.864, 14.561, 7.731], [4.982, 2.877, 7.731], [2.05, 7.955, 7.731], [4.982, 13.034, 7.731], [2.934, 15.234, 8.316], [2.934, 5.076, 8.316], [5.866, 10.155, 8.316], [2.052, 2.201, 8.723], [4.984, 7.28, 8.723], [7.917, 12.358, 8.723], [2.932, 0.677, 8.723], [5.864, 5.756, 8.723], [2.932, 10.834, 8.723], [3.812, 2.201, 8.723], [6.744, 7.28, 8.723], [3.812, 12.358, 8.723], [3.816, 1.185, 10.168], [6.75, 6.261, 10.176], [3.812, 11.348, 10.152], [2.932, 2.717, 10.17], [5.864, 7.792, 10.153], [2.932, 12.877, 10.153], [2.049, 1.185, 10.167], [4.979, 6.261, 10.176], [7.917, 11.348, 10.152], [5.865, 3.391, 10.676], [2.933, 8.472, 10.606], [5.866, 13.539, 10.647], [4.985, 0.511, 11.159], [2.046, 5.586, 11.195], [4.99, 10.682, 11.109], [2.932, 4.059, 11.174], [5.864, 9.157, 11.101], [2.932, 14.226, 11.133], [0.879, 0.512, 11.159], [3.818, 5.587, 11.195], [6.738, 10.682, 11.11], [3.816, 4.55, 12.644], [6.74, 9.661, 12.538], [3.812, 14.695, 12.598], [5.865, 1.015, 12.628], [2.932, 6.088, 12.668], [5.864, 11.165, 12.576], [2.049, 4.549, 12.644], [4.989, 9.661, 12.537], [7.918, 14.695, 12.598], [2.933, 1.556, 12.938], [5.864, 6.824, 12.956], [2.933, 11.848, 12.917], [4.991, 3.899, 13.679], [2.106, 9.021, 13.431], [5.023, 13.984, 13.526], [5.863, 2.377, 13.672], [2.932, 7.532, 13.55], [5.865, 12.464, 13.634], [0.874, 3.9, 13.681], [3.758, 9.02, 13.43], [6.707, 13.984, 13.528], [7.27, 11.753, 15.541], [10.318, 11.752, 15.545], [10.274, 14.725, 15.529], [10.26, 17.666, 15.454], [10.217, 20.583, 15.502], [10.259, 23.525, 15.42], [7.313, 14.728, 15.531], [7.33, 17.669, 15.455], [13.23, 20.58, 15.501], [13.193, 23.524, 15.42], [5.86, 9.944, 17.299], [8.794, 10.103, 17.352], [8.793, 13.136, 17.487], [8.793, 16.155, 17.477], [8.794, 19.177, 17.564], [8.795, 22.242, 17.482], [11.726, 13.14, 17.604], [11.727, 16.238, 17.468], [11.725, 19.161, 17.452], [11.726, 22.159, 17.477], [7.328, 11.588, 19.418], [10.26, 11.588, 19.418], [10.26, 14.635, 19.418], [10.26, 17.682, 19.418], [10.26, 20.729, 19.418], [10.26, 23.776, 19.418], [7.328, 14.635, 19.418], [7.328, 17.682, 19.418], [13.192, 20.729, 19.418], [13.192, 23.776, 19.418], [5.861, 10.064, 21.468], [8.794, 10.064, 21.468], [8.794, 13.111, 21.468], [8.794, 16.158, 21.468], [8.794, 19.206, 21.468], [8.794, 22.253, 21.468], [11.726, 13.111, 21.468], [11.726, 16.158, 21.468], [11.726, 19.206, 21.468], [11.726, 22.253, 21.468]]}, "notes_on_the_results": {"warnings": ["The ceramic's top, from which the height is taken, is at its highest B, and 0.29 Å above the bare face's. Of the atoms in its outer 1 Å, 7 of 18 B have risen by 0.14 to 0.30 Å. The rest have kept their heights within 0.1 Å."]}, "run_times": ["search of a film's placings with PET-MAD (124 atoms): 82 s on 16 vCPUs (AMD EPYC).", "r²SCAN+rVV10 relaxation of a slab, 5 runs (40 to 124 atoms): 60 to 529 s each on 16 vCPUs (AMD EPYC, Intel Xeon)."]}